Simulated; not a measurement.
{"formula": "Sr2ZnWO6", "space_group": "P2_1/c", "property": "effective masses", "method": {"name": "r²SCAN without spin–orbit coupling or phonons, as the bare bands' conductivity masses, averaged over each edge's carriers at 300 K", "program": "The DFT code and BoltzTraP2 26.3.1", "known_error": "In our tests against HSE06 with spin–orbit coupling, r²SCAN's mean masses were 8% off for the electrons of 12 semiconductors and 13% off for the holes of nine, which were mostly too light."}, "notes": ["A carrier's mass is the harmonic mean over directions.", "The distance to the next band is the least at one k-point, among the states within 0.1 eV of the edge.", "Spin–orbit coupling on its heavy atoms can change the masses markedly.", "Coordinates of k are in the reciprocal axes of the conventional cell.", "The remaining notes are on the crystal's structure and ground state.", "In a wide-gap oxide of Ti, V, Nb, Ta, Mo or W, the gap in r²SCAN is typically 0 to 15% below the measured edge of absorption, by our tests.", "With spin–orbit coupling a gap in r²SCAN is usually too narrow, so it needn't be nearer the real one than the gap without."], "structure": {"cell": {"a": 5.627, "b": 5.607, "c": 9.713, "beta": 125.35}, "sites": [["Sr", "4e", 0.2524, 0.017, 0.7495], ["Zn", "2a", 0, 0, 0], ["W", "2d", 0.5, 0, 0.5], ["O", "4e", 0.2077, 0.0063, 0.2609], ["O", "4e", 0.2666, 0.7173, 0.0273], ["O", "4e", 0.3125, 0.2373, 0.0279]], "relaxed_in": "r²SCAN", "starting_structure": "a measured one from the Crystallography Open Database"}, "values": {"electron_mass_mₑ": 2.3, "electron_masses_by_direction_mₑ": {"along b": 2.0, "at 2° from a": 2.3, "at 2° from the normal to the ab plane": 2.8}, "electron_density_of_states_mass_mₑ": 3.4, "effective_density_of_conduction_states_at_300_K_per_cm3": 1.6e+20, "conduction_bottom_at": "Γ", "distance_to_the_next_conduction_band_eV": 0.0, "hole_mass_mₑ": 1.1, "hole_masses_by_direction_mₑ": {"along b": 0.94, "along a": 1.2, "normal to the ab plane": 1.4}, "hole_density_of_states_mass_mₑ": 3.8, "effective_density_of_valence_states_at_300_K_per_cm3": 1.9e+20, "valence_top_at": "zone-boundary point k = (0.5, 0, 0)", "distance_to_the_next_valence_band_eV": 0.0}, "ground_state": {"method": "r²SCAN", "program": "dft", "energy_above_hull_meV_per_atom": 0, "magnetic_order": "none"}, "run_times": {"this_property": ["r²SCAN single point with band energies, 6 runs (20 atoms, 36 k-points): from 8 s (bands at 67 k-points) to 27 s (bands at 320 k-points) on 16 vCPUs (AMD EPYC), summing to 99 s.", "BoltzTraP2, band interpolation and Boltzmann transport (20 atoms, 11 bands, 740 irreducible k-points): 44 s on 4 vCPUs (AMD EPYC).", "Together these used 29 vCPU-minutes."]}}